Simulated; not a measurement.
{"fragment": "N", "formula": "N", "face": "β-Mo₂N(001)", "about": "Part of a network of reactions for the thermal atomic layer deposition of Mo2N on itself. The slab was cut from the crystal at rev-vdW-DF2's lattice (a = 4.244, c = 7.987 Å), and is 10.3 Å thick, with its lowest 67% of atoms held and Mo and N outermost. In rev-vdW-DF2 it had the lowest surface energy of 12 endings with the film's own formula, of 8 low-index faces that aren't polar, each in its smallest cell. In rev-vdW-DF2's tests of this slab with Cl, CO and an adatom, a finer k-mesh than the energies' moved an energy of adsorption by up to 0.03 eV (1.3%), a wider cell (where the site was the same) by 0.01 eV (0.4%), and more held layers by 0.01 eV (0.6%), where the percentages are of those energies' mean size. In rev-vdW-DF2 3.5% of the bulk crystal's phonon modes are imaginary, down to 125i cm⁻¹, so it may distort, though this slab didn't. By that functional's static energies this ending would take up more N wherever the film is stable, so a lone fragment here binds to a face that would probably be partly covered. Vibrations are taken on a rigid slab, so by the reduced mass the stretch of a bond to one of its N, other than H's, can be a quarter or more too low. The film is taken to be this form of the crystal, though it may grow in another, or be amorphous.", "method": "Plane-wave PAW DFT. rev-vdW-DF2 made the structures and vibrations, from starts that learned potentials proposed, and r²SCAN+rVV10, optB88-vdW and RPBE are single points on those structures. optB88-vdW is close kin to rev-vdW-DF2, so their agreement shows little, and RPBE has no dispersion, so it binds large fragments too weakly. A star marks what is adsorbed. Each fragment is alone in its cell on a clean face, where a film that grows is crowded and rough. Energies are electronic, with no zero-point energy unless they say so. The slab is Mo72N36, with its lowest 72 atoms held, in a cell of 1.08 nm² by 25 Å, with a dipole correction. Its k-mesh is 2×2 shifted for structures and 3×3 shifted for energies, which are extrapolated from a Gaussian smearing of 0.2 eV. Each energy had a search for lower electronic states. rev-vdW-DF2's also tested for a magnet, and the other methods have spin only where it found one. Free molecules and solids were relaxed in rev-vdW-DF2 too, in cells and meshes of their own, and each method has one cutoff for them and the slab. Atoms count as bonded within 1.22 times the sum of their covalent radii plus 0.1 Å, and hollows of different stacking aren't told apart. Wavenumbers are with the slab held still, so by the reduced mass the stretch of a bond to one of its atoms is too low, by up to about half where that atom is much the lighter.", "search": "The learned potential PET-MAD relaxed 32 starts, which were made by docking it at random sites. Another learned potential relaxed 48 more starts. DFT relaxed 4 of the proposed structures.", "known_errors": ["Against 9 binding energies of H, O and small molecules on Ru, Rh and Ir, derived from measurements, the mean absolute error was 0.33 eV (29% of the mean size) in rev-vdW-DF2, 0.49 (43%) in r²SCAN+rVV10, 0.33 (29%) in optB88-vdW and 0.29 (25%) in RPBE. In rev-vdW-DF2, all of them were too strong. RPBE's error is mostly that of NH₃ and two alkanes, which it binds too weakly or not at all. In rev-vdW-DF2, 7 differences between them of over 0.2 eV (0.61 on average) were 25% off, and 100% had the right sign. So rev-vdW-DF2 missed our pass mark (0.2 eV and 25%, with differences under 50% off and 85% right in sign). Trends between faces are barely tested. No measured case had a halogen, a precursor or a large ligand, or was on Mo or a compound.", "A random 75 early fragments were searched again, about three times as hard and from another seed. In rev-vdW-DF2 that found a state over 0.1 eV lower (3% of a mean formation energy) in 6 of them, by at most 0.8 eV. The larger ones among them had had about 50 to 65 starts on PET-MAD, where later ones have 112."], "formation_energy_eV": {"reaction": "NH3(g) → N* + 1.5 H2(g)", "rev-vdW-DF2": -0.46, "r²SCAN+rVV10": -0.32, "optB88-vdW": -0.5, "RPBE": 0.0, "range": "0.50 eV, 156% of their mean size (0.18 eV without RPBE)", "signs": "too near zero to tell"}, "in_rev-vdW-DF2": {"bonded": "N to 4 Mo", "bonds_to_the_slab_Å": {"N1–Mo(s)": [2.12, 2.13, 2.15, 2.15]}, "bader_charge_e": -1.25, "work_function_eV": {"clean": 4.15, "with_it": 4.22}, "d_band_centre_of_the_bonded_atoms_when_clean_eV": -0.3, "largest_move_of_a_slab_atom_Å": 0.19, "wavenumbers_cm-1": "279 383 423", "poses_and_their_eV_above_it_on_the_structures_mesh": [["N to 4 Mo", 0.0], ["N to 1 Mo", 1.35]], "structure_Å": "N1 0.00 0.00 0.61; Mo(s) -1.40 -1.39 -0.24; Mo(s) 1.40 1.39 -0.24; Mo(s) -1.37 1.38 -0.25; Mo(s) 1.37 -1.38 -0.25"}, "run_times": ["a search for a fragment's poses with the learned potential PET-MAD (109 atoms): 124 s on 16 vCPUs (Intel Xeon).", "relaxations with a learned potential, and not DFT (109 atoms): 5 s on one shared H100.", "rev-vdW-DF2 relaxation of a slab, 5 runs (108 to 109 atoms): 56 to 262 s each on 16 vCPUs (AMD EPYC, Intel Xeon).", "rev-vdW-DF2 single point on a slab, with a search for lower electronic states, 3 runs (108 to 109 atoms): 35 to 1,245 s each on 16 vCPUs (AMD EPYC, Intel Xeon).", "r²SCAN+rVV10 single point on a slab, with a search for lower electronic states, 2 runs (108 to 109 atoms): 332 to 381 s each on 16 vCPUs (Intel Xeon).", "optB88-vdW single point on a slab, with a search for lower electronic states, 2 runs (108 to 109 atoms): 80 to 247 s each on 16 vCPUs (AMD EPYC, Intel Xeon).", "RPBE single point on a slab, with a search for lower electronic states, 2 runs (108 to 109 atoms): 149 to 180 s each on 16 vCPUs (Intel Xeon).", "rev-vdW-DF2 force constants of an adsorbate by finite differences in the DFT code (109 atoms): 221 s on 16 vCPUs (Intel Xeon)."]}